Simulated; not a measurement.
{"formula": "Ag3BiF7", "space_group": "Cm", "property": "magnetic ordering temperature, exchange couplings and magnons", "method": {"name": "r²SCAN fit to collinear orders' energies, with a classical Monte Carlo", "program": "The DFT code and UppASD 6.0.2", "known_error": "Our tests had too few crystals with such spins to give its error."}, "notes": ["Those differ slightly, which adds to the error of any difference between the runs, and can by itself fail a check.", "These values belong to the calculated collinear order, which may well not be the real one, and another order would have others.", "The Curie–Weiss temperature is much rougher than an ordering temperature, and can have the wrong sign where couplings compete.", "A coupling's neighbours are the number of such pairs that an atom of its first site has, on average.", "With the same couplings, quantum spins S would have mean-field and Curie–Weiss temperatures (S + 1)/S times as large as these classical ones.", "An element's sites are numbered as they come in the structure.", "The values leave out spin–orbit coupling.", "The remaining notes are on the crystal's structure and ground state.", "r²SCAN can choose the wrong magnetic order, or give one to a crystal that really has none."], "caution": "The crystal's structure or ground state is in some doubt; see the notes after the results.", "structure": {"cell": {"a": 7.962, "b": 7.844, "c": 6.838, "beta": 126.21}, "sites": [["Ag", "2a", 0, 0, 0], ["Ag", "4b", 0.0131, 0.2405, 0.5023], ["Bi", "2a", 0.5306, 0, 0.9719], ["F", "2a", 0.2182, 0, 0.8634], ["F", "2a", 0.5811, 0, 0.6328], ["F", "2a", 0.9181, 0, 0.2888], ["F", "4b", 0.0873, 0.2947, 0.2296], ["F", "4b", 0.4001, 0.2482, 0.7408]], "relaxed_in": "r²SCAN", "starting_structure": "a calculated one from the Alexandria database"}, "values": {"neel_temperature_K": null, "mean_field_temperature_K": null, "curie_weiss_temperature_K": 246, "model_keeps_the_order": null, "magnon_bandwidth_meV": null, "mean_spins_with_what_they_induce_μB": {"Ag2": 0.5}, "chief_couplings": [{"pair": "Ag2–Ag2", "distance_Å": 3.77, "neighbours": 1, "J_meV": 1.5}, {"pair": "Ag2–Ag2", "distance_Å": 4.07, "neighbours": 1, "J_meV": 62.1}, {"pair": "Ag2–Ag2", "distance_Å": 5.59, "neighbours": 2, "J_meV": -2.0}, {"pair": "Ag2–Ag2", "distance_Å": 5.59, "neighbours": 2, "J_meV": 1.9}]}, "ground_state": {"method": "r²SCAN", "program": "dft", "energy_above_hull_meV_per_atom": 39, "magnetic_order": "antiferromagnetic", "kind_of_order_is_decided_in_this_method": false}, "notes_on_the_results": {"notes": ["The couplings are from the energies of collinear orders, with the relaxed crystal held. 20 runs were made, in cells of up to 22 atoms, of which 3 are left out, for moments that changed their sizes or directions. The k-meshes have 60 to 120 points.", "They are fitted to E = −Σ J e·e over pairs of unit vectors, so a positive J favours parallel spins. There are 7 couplings, out to 6.8 Å, which take in those of longer bonds. Of the couplings, 3 are too small to tell from none, and taken as none. The fit misses the energies by 0.45 meV per spin, where those energies span 64 meV per spin. Divalent silver is like divalent copper, for which KCuF₃ came out over four times too warm, and it has hardly been tested here.", "All of one atom's couplings add up to: Ag2 +63.6 meV.", "Cooled in UppASD, the model ends in a spiral or canted state, 0.04 meV per spin below this order. That gain is 0.1% of the cooled state's energy. In that state the Ag2–Ag2 pairs at 5.59 Å that are parallel in this order have a mean cosine of −0.92. The gain is under twice what the fit misses its own energies by, so it doesn't show which state is really lower.", "In a classical Monte Carlo (UppASD) it is disordered even at a twenty-fifth of the 246 K of mean field, so no ordering temperature or magnons are given. Its couplings of over a twentieth of the strongest join the spins only into small groups.", "The remaining notes are on the crystal's structure and ground state.", "The magnetic order is undecided, since the lowest states are too close to rank with confidence.", "The gap depends on the order: in r²SCAN and on the same k-points, another state, with a net moment of 1.0 μB per formula unit, has a gap that is 0.18 eV narrower.", "Without a U, the gap in r²SCAN of a compound with moments on an open d shell can be several times too narrow."]}, "run_times": {"this_property": ["r²SCAN single point, 15 runs (spin-polarised): from 15 s (22 atoms, 64 k-points) to 50 s (22 atoms, 60 k-points) on 16 vCPUs, summing to 7.7 min.", "r²SCAN single point (11 atoms, 120 k-points, spin-polarised): 43 s on 4 vCPUs (AMD EPYC).", "r²SCAN single point, 7 runs (spin-polarised): from 33 s (22 atoms, 60 k-points) to 3.1 min (22 atoms, 72 k-points) on 16 vCPUs (AMD EPYC), summing to 9.9 min.", "UppASD, classical Heisenberg Monte Carlo temperature scan with the model's ground state and spin waves (4 spins and 12 couplings per cell, supercells of some thousands of spins): 17 s on 16 vCPUs (Intel Xeon).", "Together these used 4.8 vCPU-hours."]}}